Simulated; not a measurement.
{"formula": "PuOsB4", "space_group": "Pbam", "property": "relaxed structure and formation energy", "method": {"name": "r²SCAN", "program": "dft", "known_error": "On compounds of Pa to Cm in our tests, with or without rVV10, it missed over 50 measured formation enthalpies by 0.07 to 0.08 eV per atom and 147 volumes by 2.2% on average."}, "notes": ["A learned potential took the relaxation's first steps, and DFT finished it. No distortion of lower symmetry was looked for, except any that an order of spins or orbitals brings, so the crystal may be unstable against one.", "The values with spin–orbit coupling rest on a further run, with no atom moved and the spins started along c. All the others leave it out. With Pa to Cm we haven't tested the coupling's effect on the formation energy against measurement, and it can differ much between functionals and between programs.", "The hull is built from a list of measured and predicted phases of these elements, in the same method. Most of those were relaxed by a learned potential and then loosely by DFT, which in a few left the potential's cell as it was.", "In our tests the cohesive energies of 22 transition metals missed by 0.4 eV per atom on average, and a compound carries its elements' errors in proportion.", "In our tests the cohesive energies of Th to Cm missed by up to 1 eV per atom.", "The density takes Pu's mass number as 244.", "The states at the Fermi level are averaged over about 0.1 eV.", "A label such as B1 counts that element's sites, in the structure's order.", "A partly filled 5f shell has several states in r²SCAN, and a calculation can end in one that is up to 0.1 eV per atom above the lowest, with another gap and another ranking of the magnetic orders. In our tests, r²SCAN's volumes for metals with moments on plutonium ran from 6% too small to 10% too large.", "The moments on plutonium are the spins alone, without the orbital moment, which opposes the spin and is usually as large or larger. The real moments on plutonium, and their order, may be quite different, and in many such metals they vanish. With five 5f electrons plutonium's real moment is about 1 μB at most, and with six it is zero, so a larger spin here doesn't mean a larger real moment.", "Plutonium has no stable isotope, so this crystal is radioactive.", "DFT can miss strong correlation in the 5f bands of plutonium, so the real states at the Fermi level may be quite different.", "r²SCAN can give a metal moments that are too large, or that the real one lacks, and can choose the wrong order."], "structure": {"cell": {"a": 6.002, "b": 11.627, "c": 3.547}, "sites": [["Pu", "4g", 0.1271, 0.1498, 0], ["Os", "4g", 0.1362, 0.4071, 0], ["B", "4h", 0.0269, 0.6912, 0.5], ["B", "4h", 0.1137, 0.5467, 0.5], ["B", "4h", 0.1367, 0.9688, 0.5], ["B", "4h", 0.2126, 0.8139, 0.5]], "relaxed_in": "r²SCAN", "before_relaxation": {"source": "a calculated one from the Materials Project", "space_group": "Pbam", "cell": {"a": 5.992, "b": 11.613, "c": 3.54}, "sites": [["Pu", "4g", 0.1264, 0.1499, 0], ["Os", "4g", 0.1381, 0.4074, 0], ["B", "4h", 0.0286, 0.6916, 0.5], ["B", "4h", 0.1139, 0.5469, 0.5], ["B", "4h", 0.1349, 0.9687, 0.5], ["B", "4h", 0.2135, 0.813, 0.5]]}}, "values": {"formation_energy_eV_per_atom": -0.564, "energy_above_hull_meV_per_atom": 5, "cohesive_energy_eV_per_atom": 6.58, "band_gap_eV": 0.0, "states_at_fermi_level_per_eV_per_atom": 0.3, "unenhanced_sommerfeld_coefficient_mJ_per_K2_per_mol_of_atoms": 0.72, "density_g_per_cm3": 12.81, "volume_Å3_per_atom": 10.31, "magnetic_order": "antiferromagnetic", "kind_of_order_is_decided_in_this_method": true, "net_moment_μB_per_formula_unit": 0.0, "formation_energy_with_spin_orbit_eV_per_atom": -0.574, "band_gap_with_spin_orbit_eV": 0.0, "states_at_fermi_level_with_spin_orbit_per_eV_per_atom": 0.37, "dimensions_of_bonding": 3, "is_polar": false, "nearest_neighbours_Å": {"B–B": 1.74, "Os–B": 2.27, "Pu–B": 2.65}, "neighbours": {"Pu": "14 B at 2.65 to 2.78 Å, 4 Os at 2.99 to 3.16 Å and 2 Pu at 3.55 Å", "Os": "10 B at 2.27 to 2.41 Å, 1 Os at 2.71 Å and 4 Pu at 2.99 to 3.16 Å", "B1": "3 B (1 at 1.76, 1 at 1.81 and 1 at 1.89 Å), 2 Os at 2.33 Å and 4 Pu (2 at 2.72 and 2 at 2.77 Å)", "B2": "3 B (1 at 1.74, 1 at 1.75 and 1 at 1.76 Å), 4 Os (2 at 2.38 and 2 at 2.41 Å) and 2 Pu at 2.65 Å", "B3": "3 B (1 at 1.75, 1 at 1.79 and 1 at 1.86 Å), 2 Os at 2.35 Å and 4 Pu at 2.75 Å", "B4": "3 B (1 at 1.81, 1 at 1.86 and 1 at 1.89 Å), 2 Os at 2.27 Å and 4 Pu (2 at 2.73 and 2 at 2.78 Å)"}, "lowest_mixture_of_other_formulas": [{"formula": "PuB4", "space_group": "P4/mbm", "share_of_atoms": 0.625, "formation_energy_eV_per_atom": -0.605, "structure_is_from": "the Materials Project"}, {"formula": "PuOs4B4", "space_group": "P4_2/n", "share_of_atoms": 0.375, "formation_energy_eV_per_atom": -0.407, "structure_is_by_analogy": true}], "energy_above_that_mixture_meV_per_atom": -34}, "notes_on_the_results": {"notes": ["The formation energy is relative to distorted δ-Pu (not its usual form, antiferromagnetic in r²SCAN, unlike the real metal), hcp Os and α-rhombohedral B.", "The crystal lies 5 meV per atom above another structure of this formula, one from the Materials Project in space group Cmmm. That structure has a formation energy of −0.570 eV per atom and 10.4 Å³ per atom, and is listed with 12 atoms in its primitive cell. On its own mesh of k-points, that structure's gap is zero in r²SCAN. The Materials Project or the COD lists a sample in that space group.", "The relaxed crystal is itself among the listed phases, one from the Materials Project, and the Materials Project or the COD lists a sample in its space group."]}, "run_times": {"relaxation_and_ground_state": ["r²SCAN single point (24 atoms, 48 k-points, spin-polarised): 71 s on 4 vCPUs (AMD EPYC).", "r²SCAN single point, 17 runs (spin-polarised): from 33 s (48 atoms, 108 k-points, light settings) to 2.1 min (48 atoms, 96 k-points, light settings) on 16 vCPUs (AMD EPYC), summing to 20 min.", "r²SCAN relaxation, 2 runs (spin-polarised, 6 steps): 2.9 min (24 atoms, 160 k-points) and 4.1 min (48 atoms, 72 k-points) on 16 vCPUs (AMD EPYC).", "r²SCAN single point with band energies (48 atoms, 180 k-points, bands at 120 k-points, spin-polarised): 4.0 min on 16 vCPUs (AMD EPYC).", "r²SCAN single point with density of states (48 atoms, 60 k-points, 480-point k-mesh for the density of states, spin-polarised): 1.9 min on 16 vCPUs (AMD EPYC).", "r²SCAN+SOC single point with density of states (48 atoms, 60 k-points, 480-point k-mesh for the density of states): 44 min on 16 vCPUs (AMD EPYC).", "Together these used 21 vCPU-hours."]}}